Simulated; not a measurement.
{"formula": "Cd(BF4)I", "space_group": "C2/m", "property": "relaxed structure and formation energy", "method": {"name": "r²SCAN+rVV10", "program": "dft", "known_error": "On layered crystals in our tests, it missed measured formation enthalpies by 0.08 eV per atom and volumes by 1.9% on average; but in 131 F-rich crystals, r²SCAN+rVV10, mostly without a U, made every volume smaller than the measured one, by 6% on average. Its competing phases and elements may have used any of our builds. Put on one zero, their energies agreed within 0.13 meV per atom in nine of ten, but about one magnetic run in fifty ended in another state."}, "notes": ["A learned potential took the relaxation's first steps, and DFT finished it. No distortion of lower symmetry was looked for, except any that an order of spins or orbitals brings, so the crystal may be unstable against one.", "The values with spin–orbit coupling rest on a further run, with no atom moved. All the others leave it out.", "The hull is built from a list of measured and predicted phases of these elements, in the same method. Most of those were relaxed by a learned potential and then loosely by DFT, which in a few left the potential's cell as it was.", "A label such as F1 counts that element's sites, in the structure's order.", "Our list of phases has no other structure of this formula, so none was compared.", "The gap of a halide in r²SCAN+rVV10 is typically 25 to 35% too narrow, by our tests."], "values": {"formation_energy_eV_per_atom": -2.429, "energy_above_hull_meV_per_atom": 56, "cohesive_energy_eV_per_atom": 4.23, "band_gap_eV": 3.37, "gap_is_direct": false, "least_direct_gap_eV": 3.6, "density_g_per_cm3": 4.18, "volume_Å3_per_atom": 18.51, "magnetic_order": "none", "formation_energy_with_spin_orbit_eV_per_atom": -2.426, "band_gap_with_spin_orbit_eV": 3.32, "least_direct_gap_with_spin_orbit_eV": 3.45, "dimensions_of_bonding": 2, "is_polar": false, "nearest_neighbours_Å": {"B–F": 1.35, "Cd–F": 2.21, "Cd–I": 2.76}, "neighbours": {"Cd": "3 F (1 at 2.21 and 2 at 2.35 Å) and 2 I at 2.76 and 2.79 Å", "B": "4 F (1 at 1.35, 2 at 1.42 and 1 at 1.44 Å)", "I": "2 Cd at 2.76 and 2.79 Å (72° apart)", "F1": "1 B at 1.44 Å and 1 Cd at 2.21 Å (B–F–Cd 120°)", "F2": "1 B at 1.35 Å", "F3": "1 B at 1.42 Å and 1 Cd at 2.35 Å (B–F–Cd 143°)"}, "shortest_distances_of_other_pairs_Å": {"Cd–Cd": 3.28}, "lowest_mixture_of_other_formulas": [{"formula": "Cd(BF4)2", "space_group": "Pbca", "share_of_atoms": 0.786, "formation_energy_eV_per_atom": -2.97, "structure_is_from": "the Materials Project"}, {"formula": "CdI2", "space_group": "P6_3mc", "share_of_atoms": 0.214, "formation_energy_eV_per_atom": -0.71, "structure_is_from": "the Materials Project"}], "energy_above_that_mixture_meV_per_atom": 56}, "structure": {"cell": {"a": 11.678, "b": 6.841, "c": 7.813, "beta": 123.88}, "sites": [["Cd", "4i", 0.1535, 0, 0.2158], ["B", "4i", 0.3893, 0, 0.6961], ["I", "4i", 0.0996, 0, 0.8238], ["F", "4i", 0.3659, 0, 0.4949], ["F", "4i", 0.4741, 0, 0.1566], ["F", "8j", 0.18, 0.3344, 0.2953]], "relaxed_in": "r²SCAN+rVV10", "before_relaxation": {"source": "a calculated one from the Alexandria database", "space_group": "C2/m", "cell": {"a": 12.02, "b": 7.068, "c": 8.374, "beta": 123.18}, "sites": [["Cd", "4i", 0.1442, 0, 0.2183], ["B", "4i", 0.3798, 0, 0.6858], ["I", "4i", 0.1142, 0, 0.8634], ["F", "4i", 0.3475, 0, 0.4904], ["F", "4i", 0.4851, 0, 0.1888], ["F", "8j", 0.1822, 0.337, 0.2948]]}}, "notes_on_the_results": {"notes": ["Through its 2 I and 3 F, Cd shares an edge with 1 Cd, and corners with 3 B. Through its 4 F, B shares corners with 3 Cd.", "The strongest bonds, judged by their lengths, form layers, and the shortest contact between those is F–F at 3.09 Å.", "The formation energy is relative to hcp Cd, α-rhombohedral B, solid I₂ and F₂ molecules.", "No moments survive from a start with parallel spins.", "The band gap is indirect, from the zone-boundary point k = (1, 0, 0) to Γ. The least direct gap lies at Γ. Here k is in the reciprocal axes of the conventional cell."]}, "run_times": {"relaxation_and_ground_state": ["The learned potential PET-MAD, first guess at the structure, which DFT may not use (14 atoms): 17 s on 4 vCPUs (AMD EPYC).", "r²SCAN+rVV10 single point, 2 runs (14 atoms): 7 s (24 k-points) and 13 s (36 k-points, spin-polarised) on 4 vCPUs (Intel Xeon).", "r²SCAN+rVV10 relaxation, 3 runs (14 atoms): from 6 s (36 k-points, 2 steps) to 17 s (36 k-points, 10 steps) on 16 vCPUs, summing to 32 s.", "r²SCAN+rVV10 single point with band energies (14 atoms, 36 k-points, bands at 68 k-points): 10 s on 16 vCPUs (Intel Xeon).", "r²SCAN+rVV10 single point with band energies (14 atoms, 36 k-points, bands at 10 k-points): 10 s on 4 vCPUs (Intel Xeon).", "r²SCAN+rVV10+SOC single point with band energies (14 atoms, 24 k-points, bands at 12 k-points): 13 s on 16 vCPUs (Intel Xeon).", "Together these used 18 vCPU-minutes."]}}